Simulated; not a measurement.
{"formula": "KRu(PO4)2", "space_group": "P-1", "property": "Mössbauer parameters", "of": {"nucleus": "99Ru"}, "method": {"name": "r²SCAN", "program": "dft", "known_error": "In our tests its isomer shifts missed 11 measured ones by 0.06 mm/s on average, of a range of 1.9."}, "notes": ["The parameters are for atoms at rest. Velocities are for the γ ray of 89.4 keV. The coupling is eQVzz, for the excited level's tabulated quadrupole moment Q of +231 mb (Stone, IAEA, INDC(NDS)-0833, 2021).", "The hyperfine field rests on the calculated magnetic order, leaves out its orbital and dipolar parts, which can be as large, and isn't given as a value. In our tests on two oxides, with parallel spins, it was 0.9 and 2.9 times the measured one.", "The isomer shift is against Ru metal, from the density at the nucleus by a straight line that is fitted to the measured shifts of 11 sites. Four of those are complex ions, which we calculated in salts of our own choice. We haven't compared this nucleus's calculated couplings with measured ones.", "The gradients are those of the magnetic state, whose order, uneven filling of the orbitals or slight distortion can give a site a gradient or an asymmetry that the structure's symmetry forbids.", "The gradient at Ru depends on how its open d shell is filled, which spin–orbit coupling, left out here, can change. In our tests on four salts of Fe with nearly degenerate d orbitals, the splittings were mostly 1.6 to 3 times too large.", "The remaining notes are on the crystal's structure and ground state.", "r²SCAN can choose the wrong magnetic order, or give one to a crystal that really has none."], "caution": "The crystal's structure or ground state is in some doubt; see the notes after the results.", "structure": {"cell": {"a": 4.786, "b": 4.819, "c": 8.008, "alpha": 86.27, "beta": 86.13, "gamma": 65.24}, "sites": [["K", "1a", 0, 0, 0], ["Ru", "1b", 0, 0, 0.5], ["P", "2i", 0.37, 0.3687, 0.3013], ["O", "2i", 0.2317, 0.2383, 0.4517], ["O", "2i", 0.2603, 0.716, 0.3347], ["O", "2i", 0.2736, 0.7791, 0.6787], ["O", "2i", 0.2961, 0.3247, 0.1315]], "relaxed_in": "r²SCAN", "starting_structure": "a calculated one, made by putting other elements into a structure from the Materials Project or the Crystallography Open Database and relaxing it with the learned potential PET-OMat"}, "values": {"sites": {"Ru": {"isomer_shift_mm_per_s": -0.01, "quadrupole_coupling_mm_per_s": 0.21, "Vzz_1e21_V_per_m2": 2.65, "asymmetry": 0.56, "Vzz_axis": "at 80° to its shortest bond (to O)", "contact_hyperfine_field_T": null}}}, "ground_state": {"method": "r²SCAN", "program": "dft", "energy_above_hull_meV_per_atom": 0, "magnetic_order": "antiferromagnetic"}, "notes_on_the_results": {"notes": ["At Ru the calculation gives a contact hyperfine field of size 48.1 T.", "By Löwdin's projections, Ru's d orbitals hold 5.86 electrons, and dxy + dx²−y² − (dxz + dyz)/2 − dz² is +0.05, with z along the axis of Vzz. These counts move charge from anions to cations, so they compare only between sites with like neighbours, and to about 0.03 electron. A positive imbalance makes Vzz more positive, but uneven p orbitals, which aren't counted, often outweigh it.", "The remaining notes are on the crystal's structure and ground state.", "The crystal's relaxation began in space group C2/m with 12 atoms in the primitive cell, and didn't keep that symmetry.", "Without a U, the gap in r²SCAN of a compound with moments on an open d shell can be several times too narrow.", "The ground state leaves out spin–orbit coupling, which is strong on Ru, and can change or remove the moments, and with them the order and any gap."]}, "run_times": {"this_property": ["r²SCAN single point with electric field gradients (24 atoms, 128 k-points, spin-polarised): 27 s on 16 vCPUs (AMD EPYC).", "r²SCAN single point (24 atoms, 128 k-points, spin-polarised): 40 s on 16 vCPUs (AMD EPYC).", "Together these used 18 vCPU-minutes."]}}